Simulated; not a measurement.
{"formula": "TmAgP2Se6", "space_group": "P-31c", "property": "refractive index and optical absorption", "method": {"name": "r²SCAN+rVV10 by independent particles, moved to HSE06's gap, without excitons, local fields, phonons or spin–orbit coupling", "program": "our DFT code"}, "notes": ["Local fields would lower the index and the absorption most for light polarised perpendicular to its layers. In our tests on four layered semiconductors, that index less the one within the layers was 0.2 to 0.6 too high, so a large birefringence may be half the real one, and a small one many times too small or of the wrong sign. The 4f electrons of Tm are held in the core, so every transition from or to them is missing, and the real crystal can absorb light below these onsets.", "The onsets share the error of HSE06's gap. In our tests on 80 compounds of Cu or Ag, HSE06 missed the measured gap by 0.35 eV on average, and was usually too narrow.", "Coordinates of k are in the reciprocal axes of the conventional cell.", "The remaining notes are on the crystal's structure and ground state.", "Tm is calculated as trivalent, with its 4f electrons held in the core, so their moment and levels are left out. Its PAW file is pslibrary's, regenerated with an added f projector that was set by agreement with VASP.", "Tm's empty 4f level may really lie below the conduction band, and narrow the gap.", "r²SCAN+rVV10 puts Cu's and Ag's filled d levels too high, so such a compound's gap is typically 0.6 to 1.1 eV too narrow, and can close."], "structure": {"cell": {"a": 6.555, "c": 13.473}, "sites": [["Ag", "2c", "1/3", "2/3", 0.25], ["Tm", "2a", 0, 0, 0.25], ["P", "4f", "1/3", "2/3", 0.6663], ["Se", "12i", 0.02, 0.3423, 0.6177]], "relaxed_in": "r²SCAN+rVV10", "starting_structure": "a calculated one from the Materials Project"}, "values": {"refractive_index_at_long_wavelengths": 2.66, "electronic_permittivity": 7.1, "refractive_index_at_589_nm": 2.91, "refractive_index_at_589_nm_by_polarisation": {"across c": 3.03, "along c": 2.65}, "birefringence_at_long_wavelengths": 0.296, "birefringence_at_589_nm": 0.382, "abbe_number": null, "onset_of_direct_absorption_at_1_per_μm_eV": 2.65, "onset_above_band_gap_eV": 0.16, "onset_of_direct_absorption_at_10_per_μm_eV": 2.97, "direct_absorption_at_589_nm_per_μm": 0, "efficiency_of_an_ideal_solar_cell_0.5_μm_thick_by_direct_absorption_percent": 9.2}, "ground_state": {"method": "r²SCAN+rVV10", "program": "our DFT code", "energy_above_hull_meV_per_atom": 0, "magnetic_order_without_4f_moments": "none"}, "notes_on_the_results": {"notes": ["Every transition is moved up by 0.59 eV, which makes the least direct gap 2.60 eV, as in HSE06. The band gap in HSE06 is 2.49 eV, and without phonons nothing is absorbed between the two.", "The transition across r²SCAN+rVV10's least direct gap, at a point near k = (0.56, −0.26, 0.03), is weak: its Kane energy 2|p|²/m is 0.04 eV, as a mean over polarisations (0.07 across c and 0.00 along c). The first transition at that point whose mean Kane energy is 1 eV or more lies 1.18 eV higher.", "The polarisations' onsets lie close together: their spread, from where one reaches 1 per μm to where all do, is 0.02 eV.", "Up to 10 eV, the mean ε₂, smoothed, has 5 peaks, of which the lowest in energy and the most prominent are 4.4 at 3.3 eV, 11 at 4.1 eV, 8.8 at 4.8 eV and 9.0 at 7.5 eV.", "The mean index rises by 0.2894 from 656 to 486 nm, for an Abbe number of 6.6, which doesn't count, since the crystal absorbs at or near those wavelengths.", "Sunlight (AM1.5G) offers 6.3 mA/cm² above the band gap of 2.49 eV, of which a film 500 nm thick on a mirror, with no reflection at its front, absorbs 4.6 by direct transitions. With only the radiative loss of a perfect absorber with that gap, a film's efficiency would be 9.2%."], "on_the_method": {"known_error": "We have no test with 4f electrons held in the core, and in our tests on 54 other crystals with direct gaps over 1.2 eV, it missed the refractive index measured below the gap by 3% on average."}}, "run_times": {"this_property": ["Our DFT code, HSE06 single point with band energies (20 atoms, 32 k-points, bands at 3 k-points): 4.0 min on 16 vCPUs (AMD EPYC).", "Our DFT code, r²SCAN+rVV10 single point with independent-particle optics, 2 runs (20 atoms, 48 k-points): 52 s (1 k-point for the optics, 45 empty bands) and 16 min (102 empty bands) on 4 vCPUs (AMD EPYC).", "Together these used 2.2 vCPU-hours."]}}